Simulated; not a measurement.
{"formula": "Au4SnGe2", "space_group": "C2/m", "property": "Mössbauer parameters", "of": {"nucleus": "197Au"}, "method": {"name": "r²SCAN", "program": "dft", "known_error": "Those of linear gold(I) were 11 to 38% too small, and those of square-planar gold(III) up to 1.9 mm/s off, most of all where the measured one is near zero."}, "notes": ["Spin–orbit coupling is left out, which can move the gradients at and beside Au and Sn. In our tests it moved some heavy elements' by next to nothing, and Bi's in Bi₂Se₃ by over half.", "The line was fitted to shifts from −1.47 to +2.45 mm/s, so one outside that range may be further off."], "caution": "Some of these results are doubtful; see the notes after them.", "structure": {"cell": {"a": 13.527, "b": 3.968, "c": 11.153, "beta": 104.08}, "sites": [["Au", "2a", 0, 0, 0], ["Au", "2d", 0, 0.5, 0.5], ["Au", "4i", 0.1238, 0, 0.8177], ["Au", "4i", 0.2238, 0, 0.0776], ["Au", "4i", 0.3398, 0, 0.6357], ["Sn", "4i", 0.3003, 0, 0.3408], ["Ge", "4i", 0.0285, 0, 0.355], ["Ge", "4i", 0.3885, 0, 0.8759]], "relaxed_in": "r²SCAN", "starting_structure": "a calculated one from the Alexandria database"}, "values": {"sites": {"Au1": {"isomer_shift_mm_per_s": null, "quadrupole_splitting_mm_per_s": -0.89, "Vzz_1e21_V_per_m2": -8.14, "asymmetry": 0.45, "Vzz_axis": "towards a neighbouring Au"}, "Au2": {"isomer_shift_mm_per_s": null, "quadrupole_splitting_mm_per_s": 1.0, "Vzz_1e21_V_per_m2": 9.35, "asymmetry": 0.27, "Vzz_axis": "at 70° to its shortest bond (to Ge)"}, "Au3": {"isomer_shift_mm_per_s": null, "quadrupole_splitting_mm_per_s": -1.63, "Vzz_1e21_V_per_m2": -15.3, "asymmetry": 0.01, "Vzz_axis": "towards a neighbouring Ge"}, "Au4": {"isomer_shift_mm_per_s": null, "quadrupole_splitting_mm_per_s": 0.47, "Vzz_1e21_V_per_m2": 4.38, "asymmetry": 0.12, "Vzz_axis": "at 49° to its shortest bond (to Ge)"}, "Au5": {"isomer_shift_mm_per_s": null, "quadrupole_splitting_mm_per_s": 0.91, "Vzz_1e21_V_per_m2": 7.84, "asymmetry": 0.78, "Vzz_axis": "at 17° to its shortest bond (to Ge)"}}}, "ground_state": {"method": "r²SCAN", "program": "dft", "energy_above_hull_meV_per_atom": 93, "magnetic_order": "none"}, "notes_on_the_results": {"notes": ["The parameters are for atoms at rest. Velocities are for the γ ray of 77.3 keV. The splitting has the sign of eQVzz, for the ground level's tabulated quadrupole moment Q of +547 mb (Stone, IAEA, INDC(NDS)-0833, 2021). A site's number counts its element's sites in the structure's order.", "At Au1 the isomer shift comes out as +2.25 mm/s.", "At Au2 the isomer shift comes out as +3.57 mm/s.", "At Au3 the isomer shift comes out as +2.70 mm/s.", "At Au4 the isomer shift comes out as +2.14 mm/s.", "At Au4, a coarser mesh of k-points changes the quadrupole splitting by 0.05 mm/s.", "At Au5 the isomer shift comes out as +3.72 mm/s.", "By Löwdin's projections in the DFT code, Au1's d orbitals hold 9.62 electrons, and dxy + dx²−y² − (dxz + dyz)/2 − dz² is +0.01, with z along the axis of Vzz; Au2's d orbitals hold 9.55 electrons, and dxy + dx²−y² − (dxz + dyz)/2 − dz² is −0.03, with z along the axis of Vzz; Au3's d orbitals hold 9.68 electrons, and dxy + dx²−y² − (dxz + dyz)/2 − dz² is +0.11, with z along the axis of Vzz. These counts move charge from anions to cations, so they compare only between sites with like neighbours, and to about 0.03 electron. A positive imbalance makes Vzz more positive, but uneven p orbitals, which aren't counted, often outweigh it.", "The isomer shift is against a source in Pt, from the density at the nucleus by a straight line that is fitted to the measured shifts of 12 sites. It misses those by nearly a fifth of their range, so the shift isn't given as a value.", "The remaining notes are on the crystal's structure and ground state.", "The crystal's relaxation began in space group P-1 with 14 atoms in the primitive cell, and ended within 0.03 Å of the higher symmetry of space group C2/m."]}, "run_times": {"this_property": ["r²SCAN single point with electric field gradients (14 atoms, 720 k-points): 2.7 min on 16 vCPUs (Intel Xeon).", "r²SCAN single point with electric field gradients on a coarser k-mesh as a check (14 atoms, 378 k-points): 95 s on 16 vCPUs (Intel Xeon).", "r²SCAN single point (14 atoms, 378 k-points): 59 s on 16 vCPUs (Intel Xeon).", "Together these used 84 vCPU-minutes."]}}